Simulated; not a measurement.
{"material": "amorphous SiO₂/largely crystalline HfO₂ with an oxide layer of 75% Zr and 25% Ti", "family": "dipole layers between amorphous silica and largely crystalline hafnia", "design": {"dopant": "Zr", "codopant": "Ti", "share": 25}, "added_cations_1e14_per_cm2": {"Ti": 1.81, "Zr": 5.44}, "method": "Learned potentials made this structure. NEP89 quenched the two films, and PET-MAD relaxed them, and then, with every mass set to 25 u, melted the middle of the stack at 5000 K, held it at 3200 K for 4.5 ps, cooled it to 1400 K in 9 ps and then to 100 K, and relaxed it. r²SCAN at 500 eV (PAW, Γ point, dipole correction) then relaxed it for up to 12 steps, towards 0.12 eV/Å. Atoms tagged 0 stayed where the potentials put them, and those tagged 2 moved as one body. The undoped stacks' and crystalline oxides' values were calculated beforehand in the DFT code, with the same PAW files. A threshold shift is the vacuum step of a blank, which is the same stack with a layer of HfO₂, less this stack's.", "check_against_measurements": "This method missed its check: for six elements, differences between mean shifts were 0.32 V off, where 0.25 was allowed and predicting no change gives 0.44. That supports a large change's direction, and not its size. The other quantities are unchecked. Measured with Ti alone, in other stacks: about +0.25 V for 1 nm of its oxide (Maeng et al., Applied Physics Letters 96, 082905, 2010). No measured shift was compared for Zr.", "limits": "There is no silicon channel, gate metal or fixed charge, and the layer was put at the interface by hand. The potentials have no explicit long-range electrostatics. PET-MAD's energies favour large dipoles more than r²SCAN's do, so it probably exaggerates differences between layers. The slab's free faces can set its gap. The melt's height is fixed by an assumed volume for each oxide, which the added thickness mostly repeats.", "note": "This is one small glass. Its step scatters from glass to glass by 0.6 to 1.2 V, depending on the layer, so only the mean of many is a prediction. A state's shares are as the DFT code divides it among the atoms, and another division would give other shares.", "zero_of_the_shifts": "The blank only adds HfO₂ to HfO₂, which should shift nothing, yet its vacuum step lies 0.26 ± 0.05 V from that of the stack with no layer, for an unknown cause. So the zero of these shifts is unsure by about that much, and those from the blank were mostly more negative than the measured ones. This layer's mean shift is negative from the blank and positive from the stack with no layer, so the calculation doesn't show which way it moves a threshold.", "threshold_shift_of_all_cells_V": {"mean": -0.047, "standard_error": 0.061, "cells": 127, "mean_from_the_stack_with_no_layer": 0.218}, "r2SCAN": {"vacuum_step_hafnia_less_silica_eV": -1.034, "slab_gap_eV": 3.151, "highest_filled_state_shares": {"Si": 0.0, "O": 0.94, "Hf": 0.06, "Zr": 0.0, "Ti": 0.0}, "lowest_empty_state_shares": {"Si": 0.01, "O": 0.19, "Hf": 0.0, "Zr": 0.0, "Ti": 0.79}, "threshold_shift_V": -0.126, "largest_force_left_eV_per_angstrom": 0.104, "dopants": {"Ti": {"effective_coordination_number": 3.82, "oxygen_bond_angstrom": 1.855, "share_of_its_oxygens_on_Si": 0.71, "share_of_its_oxygens_on_Hf": 0.29}, "Zr": {"effective_coordination_number": 5.13, "oxygen_bond_angstrom": 2.083, "share_of_its_oxygens_on_Si": 0.39, "share_of_its_oxygens_on_Hf": 0.71}}, "Si_O_Si_bridges": 40, "oxygens_on_one_Si": 17, "O_O_bonds": 0}, "structure_from_the_learned_potentials": {"cell_angstrom": [10.5, 10.5, 29.0], "elements": "Si Si O O Si O Si O Si Si O O O O O O Si O O Si O O Si O O O O O Si O O O O Si O O Si Si O O Si O Si Si O O Si Si O O O O O O Si O O O O O O O Si O O Si O Si Si O O Si O O O O O O Hf O Hf O O O Hf O O O O O O O Hf O O Hf O O O Hf O Hf Hf Hf Hf O Hf O Hf Hf O Hf O O O O O Hf O O Hf Hf O O Hf Hf O O O O O O O O O Hf Hf O O O Hf O Hf Hf Zr O O O O O O Ti Zr Ti O Zr O O Zr O O Zr O O O Zr O O", "tags": "010100001110000111011110010011111110011000011100010101100011100111101110222111122111211111221222111121221221211221212112212121111211122211211112111111111111111111111111", "positions_angstrom": [[4.026, 0.804, 5.982], [6.584, 2.098, 15.984], [7.85, 9.579, 5.136], [7.736, 6.082, 10.221], [6.425, 9.243, 5.894], [7.815, 1.216, 8.35], [9.622, 6.257, 5.812], [5.628, 2.714, 8.63], [3.141, 9.236, 10.743], [1.73, 3.256, 10.018], [0.985, 6.012, 11.756], [0.784, 2.546, 5.292], [5.471, 4.987, 5.343], [0.204, 5.222, 5.111], [9.85, 6.064, 7.43], [2.445, 9.967, 9.466], [7.161, 2.468, 9.108], [9.662, 10.075, 12.011], [6.724, 6.075, 7.404], [7.0, 5.378, 8.906], [0.443, 4.186, 9.567], [3.256, 3.866, 9.868], [0.107, 5.827, 13.091], [9.876, 7.841, 5.465], [8.093, 5.905, 5.302], [2.845, 10.1, 12.105], [2.8, 4.302, 5.231], [1.184, 4.244, 7.304], [7.832, 5.622, 11.823], [6.649, 0.698, 15.091], [1.172, 6.526, 9.073], [1.851, 1.925, 9.128], [2.356, 7.483, 16.289], [4.575, 3.957, 8.939], [5.528, 5.11, 9.557], [3.598, 0.368, 7.516], [8.024, 10.09, 8.26], [0.958, 7.115, 10.568], [4.707, 8.747, 10.87], [4.524, 2.376, 5.826], [1.084, 0.961, 5.595], [5.212, 10.276, 5.51], [9.383, 9.387, 5.706], [9.595, 0.471, 13.367], [6.115, 2.546, 12.96], [4.722, 2.054, 15.502], [1.238, 4.073, 5.692], [2.177, 0.593, 8.305], [4.113, 4.438, 7.483], [8.091, 4.028, 11.905], [6.049, 7.687, 5.496], [2.296, 7.897, 10.897], [2.629, 0.649, 5.114], [8.277, 9.58, 9.737], [7.514, 2.546, 12.157], [6.734, 9.429, 7.496], [9.28, 9.691, 7.311], [1.032, 0.646, 7.182], [7.807, 3.94, 8.735], [1.448, 2.931, 11.556], [10.074, 7.952, 10.639], [10.432, 10.447, 5.013], [4.257, 4.004, 5.926], [8.712, 7.607, 15.691], [6.606, 5.987, 12.851], [8.9, 8.979, 11.091], [7.566, 8.425, 11.866], [0.467, 5.274, 8.324], [2.871, 9.457, 13.585], [9.132, 6.251, 12.591], [3.704, 10.281, 14.749], [6.55, 6.152, 5.809], [5.468, 9.912, 23.175], [7.934, 8.493, 21.832], [2.918, 10.036, 23.288], [3.514, 1.953, 13.138], [3.872, 3.242, 19.998], [0.244, 1.29, 21.309], [9.205, 3.966, 16.436], [10.441, 10.064, 23.331], [9.77, 1.489, 22.978], [2.274, 10.163, 17.204], [0.23, 8.291, 21.323], [6.046, 1.57, 17.482], [9.537, 4.827, 22.845], [7.79, 5.47, 17.224], [1.67, 9.939, 19.61], [10.444, 5.672, 17.197], [5.256, 5.249, 21.104], [0.262, 4.872, 21.213], [3.029, 6.693, 23.216], [7.958, 4.641, 21.661], [2.083, 8.326, 18.334], [0.533, 3.152, 23.125], [8.402, 6.519, 23.306], [6.689, 10.097, 21.605], [7.134, 8.122, 17.609], [3.382, 2.087, 17.73], [10.276, 1.174, 18.29], [1.63, 1.222, 18.676], [5.497, 1.437, 21.369], [5.658, 8.647, 18.916], [4.173, 8.375, 22.726], [1.863, 3.148, 21.599], [4.083, 0.441, 16.742], [2.686, 8.402, 21.312], [1.574, 10.099, 21.682], [0.606, 3.466, 16.181], [4.225, 1.189, 22.979], [8.87, 7.168, 17.821], [8.192, 2.233, 16.488], [9.595, 8.168, 22.883], [0.342, 6.579, 23.187], [5.362, 8.568, 20.985], [2.763, 4.94, 21.371], [5.219, 9.201, 16.687], [5.75, 1.879, 23.987], [3.826, 5.133, 19.372], [8.343, 10.246, 17.231], [8.62, 3.099, 23.687], [6.899, 6.467, 21.788], [5.137, 1.873, 19.366], [8.008, 1.009, 22.257], [9.184, 6.057, 19.47], [4.292, 5.076, 22.88], [7.354, 4.749, 19.133], [6.781, 6.691, 19.724], [8.655, 4.854, 14.78], [1.716, 6.421, 19.449], [3.449, 3.153, 23.05], [0.124, 8.298, 17.538], [9.126, 3.642, 18.568], [4.49, 10.441, 18.853], [5.521, 6.905, 23.163], [2.703, 1.284, 21.458], [1.656, 6.603, 21.618], [4.387, 3.97, 16.367], [6.987, 2.754, 19.628], [5.981, 4.432, 23.667], [1.335, 3.134, 19.543], [7.398, 9.35, 15.798], [6.277, 7.971, 14.567], [0.273, 4.828, 19.11], [6.81, 2.946, 22.747], [1.711, 2.734, 13.457], [1.392, 9.232, 14.134], [0.513, 6.715, 14.442], [5.672, 10.194, 12.84], [3.798, 8.069, 13.564], [5.03, 5.906, 15.718], [2.975, 4.108, 14.919], [5.796, 8.529, 12.392], [0.149, 8.47, 15.44], [5.03, 1.28, 13.686], [7.026, 10.375, 19.603], [1.518, 5.211, 15.788], [0.62, 4.448, 13.753], [2.875, 4.889, 17.502], [8.311, 1.27, 18.431], [3.998, 7.499, 18.61], [8.513, 1.636, 13.04], [7.04, 5.93, 14.898], [7.256, 2.006, 10.655], [6.379, 3.732, 15.662], [5.404, 4.506, 18.262], [4.318, 7.762, 15.528], [9.213, 9.905, 14.599], [0.451, 1.254, 13.763]]}, "structure_after_r2SCAN": {"cell_angstrom": [10.5, 10.5, 29.0], "elements": "Si Si O O Si O Si O Si Si O O O O O O Si O O Si O O Si O O O O O Si O O O O Si O O Si Si O O Si O Si Si O O Si Si O O O O O O Si O O O O O O O Si O O Si O Si Si O O Si O O O O O O Hf O Hf O O O Hf O O O O O O O Hf O O Hf O O O Hf O Hf Hf Hf Hf O Hf O Hf Hf O Hf O O O O O Hf O O Hf Hf O O Hf Hf O O O O O O O O O Hf Hf O O O Hf O Hf Hf Zr O O O O O O Ti Zr Ti O Zr O O Zr O O Zr O O O Zr O O", "tags": "010100001110000111011110010011111110011000011100010101100011100111101110222111122111211111221222111121221221211221212112212121111211122211211112111111111111111111111111", "positions_angstrom": [[4.026, 0.804, 5.982], [6.266, 2.393, 15.788], [7.85, 9.579, 5.136], [7.652, 6.243, 10.149], [6.425, 9.243, 5.894], [7.815, 1.216, 8.35], [9.622, 6.257, 5.812], [5.628, 2.714, 8.63], [3.131, 9.226, 10.682], [1.693, 3.262, 9.985], [0.886, 6.032, 11.756], [0.784, 2.546, 5.292], [5.471, 4.987, 5.343], [0.204, 5.222, 5.111], [9.85, 6.064, 7.43], [2.409, 9.89, 9.385], [7.172, 2.49, 9.09], [9.614, 10.362, 11.937], [6.724, 6.075, 7.404], [6.97, 5.408, 8.897], [0.401, 4.174, 9.527], [3.224, 3.863, 9.852], [-0.076, 5.926, 13.044], [9.876, 7.841, 5.465], [8.093, 5.905, 5.302], [2.8, 10.209, 11.951], [2.8, 4.302, 5.231], [1.184, 4.244, 7.304], [7.661, 5.839, 11.761], [6.412, 0.964, 14.947], [1.115, 6.541, 9.105], [1.852, 1.894, 9.166], [2.002, 7.964, 16.195], [4.563, 3.949, 8.94], [5.51, 5.1, 9.563], [3.598, 0.368, 7.516], [8.024, 10.09, 8.26], [0.931, 7.165, 10.592], [4.699, 8.755, 10.845], [4.524, 2.376, 5.826], [1.084, 0.961, 5.595], [5.212, 10.276, 5.51], [9.383, 9.387, 5.706], [9.532, 0.725, 13.315], [5.982, 2.65, 12.842], [4.49, 2.293, 15.296], [1.238, 4.073, 5.692], [2.177, 0.593, 8.305], [4.113, 4.438, 7.483], [7.827, 4.242, 11.866], [6.049, 7.687, 5.496], [2.309, 7.88, 10.921], [2.629, 0.649, 5.114], [8.27, 9.581, 9.728], [7.414, 2.715, 12.115], [6.734, 9.429, 7.496], [9.28, 9.691, 7.311], [1.032, 0.646, 7.182], [7.798, 3.978, 8.747], [1.292, 3.005, 11.506], [10.129, 8.122, 10.733], [10.432, 10.447, 5.013], [4.257, 4.004, 5.926], [8.548, 7.924, 15.532], [6.425, 6.359, 12.72], [8.927, 9.146, 11.119], [7.602, 8.636, 11.941], [0.467, 5.274, 8.324], [2.65, 9.614, 13.444], [9.002, 6.401, 12.482], [3.422, 10.505, 14.595], [6.55, 6.152, 5.809], [5.029, 10.373, 22.966], [7.495, 8.954, 21.624], [2.48, 10.497, 23.08], [3.386, 2.149, 12.924], [3.421, 3.695, 19.825], [-0.201, 1.756, 21.114], [8.854, 4.269, 16.322], [10.002, 10.524, 23.123], [9.331, 1.95, 22.77], [1.865, 10.652, 16.992], [-0.213, 8.744, 21.106], [5.742, 1.961, 17.324], [9.098, 5.288, 22.637], [7.426, 5.811, 17.026], [1.26, 10.458, 19.397], [10.08, 6.058, 17.002], [4.836, 5.692, 20.906], [-0.166, 5.317, 21.008], [2.591, 7.154, 23.007], [7.519, 5.102, 21.453], [1.718, 8.776, 18.237], [0.094, 3.613, 22.916], [7.964, 6.98, 23.098], [6.251, 10.558, 21.397], [6.765, 8.398, 17.319], [3.107, 2.557, 17.475], [9.826, 1.567, 18.126], [1.186, 1.689, 18.371], [5.059, 1.898, 21.161], [5.346, 9.002, 18.703], [3.734, 8.836, 22.518], [1.424, 3.609, 21.391], [3.733, 0.771, 16.591], [2.247, 8.863, 21.104], [1.136, 10.56, 21.473], [0.292, 3.752, 16.375], [3.786, 1.65, 22.77], [8.553, 7.571, 17.617], [7.87, 2.542, 16.299], [9.156, 8.629, 22.675], [-0.096, 7.04, 22.979], [4.937, 8.998, 20.791], [2.324, 5.401, 21.163], [4.798, 9.532, 16.63], [5.312, 2.34, 23.778], [3.45, 5.597, 19.199], [7.962, 10.528, 17.106], [8.182, 3.56, 23.479], [6.46, 6.928, 21.58], [4.706, 2.365, 19.161], [7.57, 1.47, 22.049], [8.77, 6.464, 19.272], [3.854, 5.537, 22.672], [6.981, 5.138, 18.976], [6.353, 7.124, 19.509], [8.321, 5.124, 14.648], [1.311, 6.857, 19.245], [3.01, 3.614, 22.841], [-0.186, 8.689, 17.448], [8.718, 4.047, 18.43], [4.093, 10.894, 18.677], [5.082, 7.366, 22.954], [2.264, 1.745, 21.249], [1.217, 7.064, 21.409], [4.077, 4.196, 16.267], [6.599, 3.152, 19.505], [5.542, 4.893, 23.458], [0.925, 3.554, 19.334], [7.232, 9.658, 15.552], [6.014, 8.211, 14.524], [-0.128, 5.231, 18.917], [6.371, 3.407, 22.539], [1.612, 2.927, 13.386], [1.119, 9.4, 13.85], [0.356, 6.865, 14.346], [5.546, 10.276, 12.795], [3.511, 8.205, 13.548], [4.671, 6.168, 15.613], [2.655, 4.265, 14.84], [5.799, 8.598, 12.36], [0.022, 8.672, 15.312], [4.85, 1.394, 13.51], [6.635, 10.701, 19.397], [1.212, 5.407, 15.736], [0.299, 4.53, 13.768], [2.564, 5.292, 17.319], [7.867, 1.59, 18.27], [3.636, 7.856, 18.474], [8.471, 1.92, 13.034], [6.702, 6.166, 14.871], [7.3, 2.068, 10.643], [6.045, 4.042, 15.491], [5.036, 4.822, 18.136], [4.008, 8.035, 15.485], [9.062, 10.183, 14.515], [0.391, 1.454, 13.8]]}, "run_times": ["melt and quench of 2 cells with the learned potential PET-MAD, 64 runs (168 atoms): 2,771 to 4,837 s each on 4 vCPUs (AMD EPYC, Intel Xeon).", "r²SCAN relaxation, 128 runs (168 atoms): 106 to 725 s each on 16 vCPUs (AMD EPYC, Intel Xeon).", "HSE06 single point, 4 runs (168 atoms): 511 to 561 s each on 16 vCPUs (AMD EPYC)."]}